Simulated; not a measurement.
{"formula": "Ag2PO3F", "space_group": "C2/c", "property": "point defect", "of": {"defect": "interstitial F"}, "method": {"name": "r²SCAN supercell at one k-point, searched from several starting structures in PBEsol, corrected for its size, and set against HSE06's band edges", "program": "VASP 6.6.1, with our DFT code for the band edges and the permittivity, and pydefect 0.10.1 for the correction", "known_error": "This sort of defect wasn't checked systematically, but donors' levels deeper than 0.1 eV were 0.4 eV from measured ones on average, and anion vacancies' 0.6 eV, and localised holes were up to 0.8 eV too deep; formation energies were 0.5 eV off for Schottky and Frenkel pairs, nearly all in halides, and a like calculation of neutral oxygen vacancies was 0.8 eV off."}, "notes": ["Charges from +1 to −1 were calculated, in a supercell of 112 atoms whose images lie 10.8 Å apart. There, at one mean-value k-point, away from Γ, VASP relaxed nine defect structures with PBEsol, and then, with r²SCAN, the best at each charge that the defect held. A relaxation stops, often at its first step in the second functional, once it is predicted to gain under 4 meV more in the first or 8 meV in the second, and that gain is counted. One that runs out of steps may have up to 50 meV left. The size correction (after Kumagai and Oba) uses a static permittivity of 7.5 to 9.1 by axis.", "F₂ and O₂ are taken as no richer than at 1000 K and 1 bar, and all else is at 0 K.", "Only its likeliest places were calculated, so a lower one may have been missed. Only the nearest neighbours are listed, so longer bonds may be left out. HSE06 often makes so wide a gap too narrow, by a few tenths of an eV or, in the widest, by over 2 eV, so levels may lie further from one edge or both than is given, and one just inside the true gap may be missed. The edges' error also passes into the formation energies of charged states, and of those with a shallow or localised carrier.", "The remaining notes are on the crystal's structure and ground state.", "r²SCAN puts Cu's and Ag's filled d levels too high, so such a compound's gap is typically 0.8 to 1.5 eV too narrow, and can close."], "caution": "Some of these results are doubtful; see the notes after them.", "structure": {"cell": {"a": 9.35, "b": 5.446, "c": 14.825, "beta": 84.83}, "sites": [["Ag", "4a", 0, 0, 0], ["Ag", "4e", 0, 0.0336, 0.25], ["Ag", "8f", 0.1255, 0.4466, 0.6768], ["P", "8f", 0.1947, 0.4506, 0.883], ["O", "8f", 0.0802, 0.2547, 0.8751], ["O", "8f", 0.1539, 0.1491, 0.1146], ["O", "8f", 0.1839, 0.3364, 0.3176], ["F", "8f", 0.1571, 0.4339, 0.4805]], "relaxed_in": "r²SCAN", "starting_structure": "a measured one from the Crystallography Open Database"}, "values": {"host_band_gap_eV": 2.67, "stable_charges": [0, -1], "further_charges_may_be_stable": true, "transition_levels": [{"charges": "0/-1", "above_valence_band_eV": 1.47, "below_conduction_band_eV": 1.21, "kind": "hole localised at the defect"}], "formation_energy_with_fermi_level_at_valence_band_top_eV": {"0": 1.32, "-1": 2.79}, "formation_energy_with_fermi_level_in_mid_gap_eV": 1.32, "growth_for_these_energies": {"favours_the_defect": "most", "chemical_potentials_from_elements_at_0_K_eV": {"F": -2.42}, "in_equilibrium_with": ["O₂ gas at 1000 K and 1 bar", "solid Ag₃PO₄ (structure by analogy)", "solid AgPO₂F₂ from the Materials Project", "solid Ag₂F from the Materials Project"]}, "opposite_growth": {"chemical_potentials_from_elements_at_0_K_eV": {"F": -2.59}, "in_equilibrium_with": ["elemental Ag", "solid Ag₃PO₄ (structure by analogy)", "solid AgPO₂F₂ from the Materials Project", "solid AgPO₃ from the Materials Project"], "adds_to_formation_energy_eV": 0.17}, "unpaired_electrons": {"0": 1, "-1": 0}, "capture_of_a_carrier": {"charge_before": 0, "captures": "electron", "zero_phonon_line_eV": 1.21, "relaxation_energy_eV": 0.68, "mean_phonon_energy_meV": 58, "huang_rhys_factor": null, "classical_barrier_to_nonradiative_capture_eV": 0.1, "emission_peak_if_radiative_eV": 0.53, "emission_width_at_300_K_eV": 0.52}}, "ground_state": {"method": "r²SCAN", "program": "our DFT code", "energy_above_hull_meV_per_atom": 4, "magnetic_order": "none"}, "notes_on_the_results": {"notes": ["Aligned by the mean electrostatic potential, HSE06's valence-band top lies 0.93 eV below r²SCAN's, and its conduction-band bottom 0.41 eV above r²SCAN's, whose gap is 1.33 eV with the supercell's settings. Unless it is said below, a deep level stays put while those edges move, so its depth changes by that edge's shift.", "At the level (0/−1) the hole is localised on a single Ag (one with 1 F and 4 O neighbours). Its energy is taken from the orbital that it empties, in the distorted cell with that orbital filled, since r²SCAN would spread it out, and moves with the valence-band top from r²SCAN to HSE06. It isn't known whether the defect can turn positive, since no starting structure put a second hole into the first one's distortion.", "At a charge of −1, it has 3 Ag at 2.14 to 2.38 Å, and 2 O atoms have moved 0.9 to 1.0 Å away from it. At a charge of 0 the defect has the localised hole. 74% of its orbital is on one Ag. The Ag's 4 bonds to O, of 2.38 to 2.52 Å, shorten by between 0.16 and 0.24 Å, and its bond to F, of 2.38 Å, lengthens by 0.08 Å.", "These energies put the crystal 4 meV per atom above its competing phases of other formulas, which is within the functional's error, so it is taken as level with them, which narrows the chemical potentials' range or fixes them. From its element at 0 K, whatever else that would form, it costs 2.42 eV less.", "At a charge of 0 the defect can capture an electron from the conduction-band bottom, which frees 1.21 eV. The atoms then move, by 7.8 amu^½ Å in mass-weighted distance, and give 0.68 eV to phonons, so the emission peaks at 0.53 eV. Of that relaxation, 0.22 eV is the correction for the cell's size, mostly for the ions' polarisation beyond it. The motion and its forces are only those within the cell. By the forces that set off that motion, the phonons' mean energy is 58 meV, and so the Huang–Rhys factor is 12. That makes the band 0.47 eV wide at half its height in the cold, and 0.52 eV at 300 K. The two states' parabolas cross 0.10 eV up, which is the classical barrier to capture without light. Any error in HSE06's gap passes into these energies. Stiff modes rule the phonons' mean energy, and far softer ones the atoms' motion, so that Huang–Rhys factor can't be trusted. In our tests in GaN, this method's emission peaks were 0.15 to 0.9 eV too low.", "Not every starting structure settled in the search for a distortion that traps a hole at a charge of −1, so a lower state at a charge of 0 may have been missed.", "By this method a hole also traps itself in the perfect crystal, by 0.93 eV, so no more than the rest of its depth binds it to the defect."]}, "run_times": {"this_property": ["Our DFT code, r²SCAN single point (28 atoms, 24 k-points): 15 s on 4 vCPUs (AMD EPYC).", "Our DFT code, HSE06 single point with band energies (28 atoms, 42 k-points, bands at 2 k-points): 7.6 min on 16 vCPUs (AMD EPYC).", "Our DFT code, r²SCAN single point with band energies (28 atoms, 54 k-points, bands at 4 k-points): 11 s on 16 vCPUs (AMD EPYC).", "Our DFT code, r²SCAN DFPT Γ-point phonons, permittivity and Born charges with their ground state (28 atoms, 72 k-points, further k-points of its own for the field's response): 6.0 min on 16 vCPUs (AMD EPYC).", "pydefect, finite-size charge corrections, 19 runs: 2 to 7 s each on 4 vCPUs (AMD EPYC), summing to 54 s.", "Its runs, timed or not, include those on the perfect crystal, and any on an element, but not those behind its hull of competing phases."]}}